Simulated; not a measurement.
{"formula": "LaAu2ZnSi", "space_group": "I-4m2", "property": "optical response and colour of a metal", "method": {"name": "r²SCAN", "program": "dft", "known_error": "In our tests on 21 metals, its reflectance near 633 nm missed the measured one by 4 percentage points in the median, but by 19 to 28 in copper, TiN and AuAl₂, and in an earlier test by 38 in VN."}, "notes": ["The spectrum is that of independent particles, without local fields or spin–orbit coupling. The free electrons' damping isn't calculated, but taken as 0.1 eV. The transitions between bands are smeared by 0.1 eV, and their lifetimes, which would smooth peaks and dips, are left out.", "A reflectance is a flat surface's at normal incidence, and the colour is that of its mirror reflection in daylight. They and ε are means over polarisations. The film is free-standing and has that mean ε, and the sunlight is AM1.5G. The sphere is far smaller than the wavelength, and a value for a range is a mean over photon energy.", "r²SCAN puts the filled d bands of Au too high, so any transitions from them begin too low, in a true metal by some tenths of an eV. r²SCAN misplaces the f levels of La, so the transitions from or to them are unreliable.", "The lowest plasmon is taken as the first energy at which ε₁ rises through zero with an ε₂ under 2, or under 5 if that zero is sharp. The strongest peak of energy loss can lie far higher. Over 8 eV ε₁ often grazes zero, so the plasmon can be many eV wide, and another zero could have counted. Its energy hasn't been tested against measurement."], "values": {"unscreened_plasma_energy_of_free_electrons_eV": 4.78, "least_unscreened_plasma_energy_over_polarisations_eV": 3.96, "polarisation_of_plasmon_and_onset": "across c", "lowest_plasmon_eV": 12.81, "interband_onset_eV": null, "reflectance_percent": {"450 nm": 51, "550 nm": 61, "633 nm": 59, "650 nm": 59}, "permittivity_at_633_nm": {"ε1": -2.9, "ε2": 25}, "interband_ε2": {"0.5 eV": 30, "0.75 eV": 34, "1 eV": 29, "1.25 eV": 27, "1.5 eV": 25, "2 eV": 24, "3 eV": 11, "5 eV": 6.2}, "plasmonic_quality_−ε1/ε2_at_633_nm": 0.12, "colour_CIELAB": {"L*": 82, "a*": -3, "b*": 7, "C*": 8}, "sunlight_absorbed_by_an_opaque_piece_percent": 41, "daylight_through_a_10_nm_film_percent": 22, "width_of_hyperbolic_range_eV": 0.0, "absorption_of_a_small_sphere_in_water_um2_per_um3": {"400 to 700 nm": 18, "700 to 1350 nm": 5.2}, "mean_interband_ε2_from_800_to_2500_nm": 29}, "structure": {"cell": {"a": 4.403, "c": 10.494}, "sites": [["La", "2a", 0, 0, 0], ["Au", "4e", 0, 0, 0.3688], ["Zn", "2c", 0, 0.5, 0.25], ["Si", "2d", 0, 0.5, 0.75]], "relaxed_in": "r²SCAN", "starting_structure": "a calculated one from the Open Quantum Materials Database"}, "ground_state": {"method": "r²SCAN", "program": "dft", "energy_above_hull_meV_per_atom": 52, "magnetic_order": "none"}, "notes_on_the_results": {"notes": ["The free electrons' plasma energy is 4.78 eV (5.1 across c and 4.0 along c). The plasmon is given for light polarised across c, where the crystal conducts best. That polarisation's ε₁ first rises through zero at 1.37 eV, but with an ε₂ of 22 that is too damped to count as a plasmon. The lowest zero that is sharp, or has little loss, is the plasmon at 12.81 eV.", "Up to 8 eV, the mean ε₂ of the transitions between bands has a local peak of 34 at 0.8 eV. For light polarised across c, the ε₂ of the transitions between bands is already over 1 at 0.3 eV, the lowest energy that is looked at, so no onset is given. A clear window, in which it stays under 1 just above the plasmon, is looked for only where the plasmon lies under 5 eV.", "The absorption of a small sphere of it in water has no strong, clear peak between 0.5 and 5 eV, but rises to 76 μm² per μm³ by 5 eV. The sphere's plasmon needs ε₁ near −3.5 and a small ε₂.", "From 0.62 eV to 1.31 eV, ε₁ is negative for one polarisation and positive for another, and that is the widest of several such stretches. But to count as hyperbolic it has to be larger in size than ε₂ in both, and no such range is 0.05 eV wide. Within that stretch it comes nearest at 1.12 eV, where ε is −7.1 + 24i across c and 9.9 + 33i along c."]}, "run_times": {"this_property": ["r²SCAN single point with independent-particle optics (5 atoms, 600 k-points, 76 bands, k·p interpolation between the k-points): 53 s on 4 vCPUs (Intel Xeon)."]}}